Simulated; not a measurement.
{"step": "MoO2(acac)2* → MoO2(acac)* + acac*", "covered_by": "H*, 13 in the cell, or 7.8 a nm²", "abbreviations": {"acac": "acetylacetonate, C5H7O2"}, "face": "Mo(321)", "about": "Part of a network of reactions for the thermal atomic layer deposition of Mo on itself. The slab was cut from the crystal at rev-vdW-DF2's lattice (a = 3.149 Å), and is 8.2 Å thick, with its lowest 45% of atoms held. It has narrow (110) terraces, between close-packed steps. In rev-vdW-DF2's tests of this slab with Cl, CO and an adatom, a finer k-mesh than the energies' moved an energy of adsorption by up to 0.02 eV (0.9%), a wider cell (where the site was the same) by 0.010 eV (0.5%), and more held layers by 0.007 eV (0.4%), where the percentages are of those energies' mean size.", "method": "Plane-wave PAW DFT in our DFT code. rev-vdW-DF2 made the structures and vibrations, from starts that learned potentials proposed, and r²SCAN+rVV10, optB88-vdW and RPBE are single points on those structures. optB88-vdW is close kin to rev-vdW-DF2, so their agreement shows little. RPBE has no dispersion, so it binds large fragments too weakly, to the slab and to each other. A star marks what is adsorbed. Energies are electronic, with no zero-point energy unless they say so. PET-MAD ran with D3 dispersion. The slab is Mo99, with its lowest 45 atoms held, in a cell of 1.67 nm² by 27.5 Å, with a dipole correction. Its k-mesh is 2×2 shifted for structures and 2×2 shifted for energies, which are extrapolated from a Gaussian smearing of 0.2 eV. Each energy had a search for lower electronic states. rev-vdW-DF2's also tested for a magnet, and the other methods have spin only where it found one. In a bond or a structure the slab's atoms are marked (s) and the layer's (l), and z is from the slab's highest atom under the layer alone. Atoms count as bonded within 1.22 times the sum of their covalent radii plus 0.1 Å, and hollows of different stacking aren't told apart. Wavenumbers are with the slab held still, so by the reduced mass the stretch of a bond to one of its atoms is too low, by up to about half where that atom is much the lighter. The layer is held still too, so the stretch of a heavy atom's bond to one of its light atoms can be several times too low. The layer's copies are spectators, and whatever the equation names is added to them. Every structure has that same count, which stay whole on the slab but are arranged anew, and its energy is taken against the layer alone, as its own search arranged it, which needn't be the lowest way. What is added can squeeze the spectators into the rest of a small cell, which can cost more than on a wide face at this coverage. Only a metal atom that is added, bare or in a complex, may bond to spectators, and not if one of its ligands is their like. Any other bond to one counts as another species, and so as another step. Whether such a layer would form, or last at a process's temperature, isn't tested here. Each reactant and product is at its lowest found, in a cell of its own with the whole layer. But MoO2(acac)2* was sought by landing the free molecule, so a lower form may lie behind a barrier. A path may pass through such a form, and the values still count from the given one.", "the_layer_alone_in_rev-vdW-DF2": {"copies_by_their_bonds": {"H to 2 Mo": 9, "H to 3 Mo": 4}}, "search": "The learned potential PET-MAD began 32 scans, tried tops in 96 further arrangements of the spectators, and refined the lowest. Another search began from a low pose of MoO2(acac)2* that DFT had relaxed, and DFT also tried pulling that apart. DFT tried only the lowest few paths, and a lower one may exist. Moves between sites, of the spectators too, are taken to be faster than the step.", "known_errors": ["Against 15 barriers of small molecules on Ru, Rh, Ir and NiAl, derived from measurements (three are those of functionals that match molecular beams, one of them RPBE), the mean absolute error was 0.41 eV (46% of the mean size) in rev-vdW-DF2, 0.50 (55%) in r²SCAN+rVV10, 0.35 (39%) in optB88-vdW and 0.16 (18%) in RPBE. On average rev-vdW-DF2 put the 7 from the gas 0.56 eV (77%) too low, the 5 splittings on the surface 0.29 eV (31%) too low and the 3 recombinations 0.28 eV (22%) too high. In rev-vdW-DF2, 29 differences between them of over 0.2 eV (0.87 on average) were 58% off, and 86% had the right sign. So rev-vdW-DF2 missed our pass mark (0.2 eV and 25%, with differences under 50% off and 85% right in sign). RPBE met it. Trends between faces are barely tested. No measured case had a halogen, a precursor or a large ligand, or was on Mo or a silicide.", "In all 26 whole reactions that were checked against tabulated enthalpies (of metal halides, carbonyls and RuO₄), all four methods put the way from the gaseous precursor to the film too far uphill, by a mean 1.6 to 1.9 eV a molecule (47% to 57% of the mean size). Their spread doesn't show this error, and how it's shared among the steps is unknown.", "That check is of clean faces. Among spectators only two values were checked, water's binding among O on Ru and CO's barrier to burning among O on Rh (with 0.44 of a layer, against the measured 0.5), and the mean absolute error was 0.18 eV (20% of the mean size) in rev-vdW-DF2, 0.33 (37%) in r²SCAN+rVV10, 0.18 (21%) in optB88-vdW and 0.27 (30%) in RPBE. These are too few for a pass.", "A lower arrangement may exist. A fragment that is no step's reactant has seldom had such a start.", "Of 161 random states and tops on covered faces, a search twice as long from another seed found one lower by over 0.1 eV for 29 (18%), by 1.12 eV at most, and only a higher one for 25. It found one for 1 of the 2 that had none.", "In 14 random cases with no spin in the narrower cells, VASP's r²SCAN+rVV10 gave the saddles' heights over their two ends within 0.008 eV of this program's on average (1.0% of their mean size), and 0.04 eV at worst."], "outcome": "On the lowest proposed path DFT found no saddle, and its start relaxed straight to the products. The top is no stationary point: DFT relaxed it with its reacting coordinates held where PET-MAD's path was highest, and with springs on any other bond within the adsorbate that was about to part.", "entrance": "PET-MAD pressed the molecule through the layer onto the slab and lifted it off in several ways, and DFT relaxed only the highest point of the lowest one or two, with the height of its centre held and springs that keep its bonds from stretching far, which can raise it. A point whose layer then moved by over 0.8 Å is passed over, so the easiest way in may be lower. It lay 2.8 Å from the slab, and at -0.93 eV against the free molecule in rev-vdW-DF2. So no clear barrier over the gas was seen, but the potential may hide one further in. In rev-vdW-DF2 it takes 0.8 eV/Å to hold it there, so it's on a steep slope, and the top lies elsewhere.", "in_rev-vdW-DF2": {"apart": {"MoO2(acac)2*": "Mo to 6 Mo; O to 2 Mo (×3); C to 1 Mo; C to 3 Mo; H to 1 Mo; C to 2 Mo; O to 3 Mo"}, "along_the_path": {"top": {"eV_against_the_top_on_the_structures_mesh": 0.0, "parting_Mo1–O21_Å": 2.8, "bonded": "Mo to 4 Mo; O to 2 Mo (×3); O to 3 Mo"}, "after": {"eV_against_the_top_on_the_structures_mesh": -0.1, "parting_Mo1–O21_Å": 3.24, "bonded": "Mo to 4 Mo; O to 2 Mo (×3); O to 3 Mo"}}, "at_the_top": {"bonds_to_the_slab_Å": {"Mo1–Mo(s)": [2.62, 2.79, 2.84, 2.96], "O21–Mo(s)": [2.12, 2.17], "O29–Mo(s)": [2.11, 2.14], "O30–Mo(s)": [2.06, 2.08], "O31–Mo(s)": [2.05, 2.06, 2.2]}, "own_bonds_Å": {"C2–C6": 1.5, "Mo1–O7": 2.12, "C6–O7": 1.28, "C6–C8": 1.41, "C8–C10": 1.39, "C10–C11": 1.5, "Mo1–O15": 2.06, "C10–O15": 1.31, "C16–C20": 1.49, "C20–O21": 1.32, "C20–C22": 1.4, "C22–C24": 1.4, "C24–C25": 1.49, "C24–O29": 1.32, "Mo1–O30": 2.1, "Mo1–O31": 1.98}, "bader_charge_e": -2.24, "bader_charges_e": {"Mo1": 1.33, "C2": 0.01, "C6": 0.77, "O7": -1.13, "C8": -0.04, "C10": 0.69, "C11": 0.01, "O15": -1.16, "C16": 0.02, "C20": 0.63, "O21": -1.18, "C22": -0.01, "C24": 0.63, "C25": 0.02, "O29": -1.18, "O30": -1.04, "O31": -1.1}, "work_function_eV": {"the_layer_alone": 5.14, "with_it": 3.58}, "wavenumbers_cm-1": "42i 33 47 49 63 89 95 105 108 115 121 132 142 146 156 160 182 187 209 222 236 246 254 271 309 311 326 353 404 423 432 465 482 483 506 511 545 563 601 610 622 653 657 774 794 927 929 929 935 993 998 1002 1005 1006 1008 1012 1014 1164 1168 1259 1265 1297 1337 1340 1344 1353 1357 1358 1403 1407 1407 1413 1420 1422 1424 1449 1492 1520 1537 2891 2927 2932 2936 2973 2979 2994 3008 3048 3049 3051 3052 3111 3112", "to_the_nearest_spectators_Å": ["H28–H(l) 2.46", "O30–H(l) 2.69", "O31–H(l) 2.78"], "structure_Å": "Mo1 0.00 0.00 0.95; C2 -0.18 2.79 4.33; H3 0.85 2.65 4.67; H4 -0.85 2.99 5.18; H5 -0.19 3.67 3.67; C6 -0.62 1.60 3.52; O7 0.26 1.10 2.75; C8 -1.93 1.10 3.65; H9 -2.59 1.54 4.40; C10 -2.43 0.05 2.88; C11 -3.79 -0.52 3.12; H12 -4.19 -0.23 4.10; H13 -3.76 -1.61 3.02; H14 -4.47 -0.15 2.33; O15 -1.79 -0.47 1.86; C16 1.31 -2.44 3.82; H17 1.20 -2.66 4.89; H18 1.48 -1.36 3.68; H19 2.21 -2.94 3.43; C20 0.11 -2.88 3.05; O21 0.16 -2.68 1.75; C22 -1.01 -3.46 3.64; H23 -0.98 -3.59 4.72; C24 -2.15 -3.93 2.98; C25 -3.27 -4.59 3.71; H26 -3.37 -5.64 3.37; H27 -3.11 -4.58 4.79; H28 -4.23 -4.10 3.47; O29 -2.29 -3.84 1.67; O30 2.00 -0.52 1.32; O31 0.86 1.58 0.13; Mo(s) -1.11 -1.14 -1.54; Mo(s) 1.24 0.26 -1.59; Mo(s) -0.93 1.96 -0.79; Mo(s) 1.39 -2.04 0.08; Mo(s) -1.02 -3.26 0.09; Mo(s) -3.38 -4.63 0.02; Mo(s) 3.63 -0.43 0.04; Mo(s) 1.55 3.28 -0.81; H(l) -4.70 -5.07 1.26; H(l) 2.76 -3.06 0.91; H(l) 3.29 2.91 -0.09"}}, "notes": ["On the clean face's lowest proposed path DFT found no saddle, as it only falls towards the products, so there is no top to compare.", "Where a top lies below the reactants or the products, the barrier is only the rise to the higher of those."], "doubts": ["Some of these results are doubtful; see the notes after them."], "notes_on_the_results": {"doubts": ["In rev-vdW-DF2 1 of 5 starts of MoO2(acac)2* on the clean face didn't stay as they were. The lowest of those became MoO(acac)2* + O*, 1.25 eV above the given state, which may be short-lived."]}, "run_times": ["a search for a fragment's layers with the learned potential PET-MAD (139 atoms): 1,909 s on 16 vCPUs (AMD EPYC).", "anneals by molecular dynamics, and relaxations with a learned potential, and not DFT (112 atoms): 108 s on one shared H100.", "relaxations with a learned potential, and not DFT (112 atoms): 1 s on one shared H100.", "rev-vdW-DF2 relaxation of a slab in our DFT code, 4 runs (112 atoms): 96 to 201 s each on 16 vCPUs (Intel Xeon).", "rev-vdW-DF2 single point on a slab in our DFT code, with a search for lower electronic states, 4 runs (112 to 143 atoms): 76 to 963 s each on 16 vCPUs (AMD EPYC, Intel Xeon).", "a search for a fragment's poses with the learned potential PET-MAD (130 atoms): 2,681 s on 16 vCPUs (Intel Xeon).", "a search for a step's saddles with the learned potential PET-MAD, 3 runs (130 to 143 atoms): 4,476 to 9,006 s each on 16 vCPUs (Intel Xeon).", "a search for a fragment's poses among spectators with the learned potential PET-MAD (143 atoms): 3,195 s on 16 vCPUs (Intel Xeon).", "a run of our DFT code that needed more memory (143 atoms): 1,803 s on 16 vCPUs (AMD EPYC).", "rev-vdW-DF2 search for a saddle and its ends in our DFT code, with the learned potential PET-MAD choosing the steps (143 atoms): 8,603 s on 32 vCPUs (Intel Xeon).", "r²SCAN+rVV10 single point on a slab in our DFT code, with a search for lower electronic states, 2 runs (112 to 143 atoms): 414 to 555 s each on 16 vCPUs (Intel Xeon).", "optB88-vdW single point on a slab in our DFT code, with a search for lower electronic states, 2 runs (112 to 143 atoms): 76 to 264 s each on 16 vCPUs (AMD EPYC, Intel Xeon).", "RPBE single point on a slab in our DFT code, with a search for lower electronic states, 2 runs (112 to 143 atoms): 54 to 123 s each on 16 vCPUs (AMD EPYC, Intel Xeon).", "rev-vdW-DF2 search for a saddle and its ends in our DFT code, with the learned potential PET-MAD choosing the steps, 2 runs (143 atoms): 2,483 to 2,827 s each on 16 vCPUs (Intel Xeon).", "rev-vdW-DF2 force constants of an adsorbate by finite differences in our DFT code, 6 runs (143 atoms): 1,351 to 4,685 s each on 16 vCPUs (Intel Xeon)."]}